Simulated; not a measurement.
{"formula": "CsAgUS3", "space_group": "Cmcm", "property": "lattice thermal conductivity", "of": {"temperature_K": 300}, "method": {"name": "the phonons' Boltzmann equation with three-phonon, four-phonon and isotope scattering but none by spins, and wave-like tunnelling between branches, on forces from r²SCAN+rVV10", "program": "The DFT code, phono3py 4.13 and FourPhonon 1.3, with our own scripts for the force constants", "known_error": "Our test against measurement left out runs that failed such a check."}, "notes": ["The forces are those of the ferromagnetic state that was calculated, at 0 K. Heat that the spins carry is left out, and so is their scattering of phonons. That scattering would lower the lattice's part, above all where the spins are disordered. In our test at 300 K, MnF₂, MnO and MnTe, and NiO and Fe₂O₃ with a U, came out at 0.7 to 1.4 times their measured conductivities, but Cr₂O₃ at 3.4 times.", "An element's sites are numbered in the order in which the structure lists them.", "Wavevectors q are in the reciprocal axes of the conventional cell.", "The vibrations are calculated without spin–orbit coupling, which can shift them with such heavy atoms.", "The remaining notes are on the crystal's structure and ground state.", "A partly filled 5f shell has several states in r²SCAN, and a calculation can end in one that is up to 0.1 eV per atom above the lowest, with another gap and another ranking of the magnetic orders.", "The ground state's moments on uranium are the spins alone, without the orbital moments that spin–orbit coupling brings. The real moments on uranium, and their order, may be quite different, or they may vanish.", "r²SCAN puts the filled 5f levels of uranium too high and the empty ones too low, so the real gap may be much wider than r²SCAN's.", "The ground state's two gaps alone don't show whether spin–orbit coupling has inverted the bands.", "With spin–orbit coupling a gap in r²SCAN+rVV10 is usually too narrow, unless the bands are inverted, so it needn't be nearer the real one than the gap without.", "r²SCAN+rVV10 can choose the wrong magnetic order, or give one to a crystal that really has none."], "caution": "Some of these results are doubtful; see the notes after them.", "values": {"conductivity_W_per_m_K": null}, "structure": {"cell": {"a": 4.098, "b": 15.137, "c": 10.534}, "sites": [["Cs", "4c", 0, 0.2593, 0.25], ["Ag", "4c", 0, 0.5461, 0.25], ["U", "4a", 0, 0, 0], ["S", "4c", 0, 0.9464, 0.25], ["S", "8f", 0, 0.3816, 0.5393]], "relaxed_in": "r²SCAN+rVV10", "starting_structure": "a measured one from the Crystallography Open Database"}, "ground_state": {"method": "r²SCAN+rVV10", "program": "dft", "energy_above_hull_meV_per_atom": 0, "magnetic_order": "ferromagnetic", "kind_of_order_is_decided_in_this_method": false}, "notes_on_the_results": {"notes": ["The conductivity isn't settled, since the fitted force constants miss the harmonic forces by 5.8%, where the limit is 5%. That is a failure of the fit, which in a magnet or a metal can come of the electrons changing their state as the atoms move.", "The fitted force constants miss the cubic forces by 27.1%, where the limit is 25%. That is a failure of the fit, which in a magnet or a metal can come of the electrons changing their state as the atoms move. The solution itself came to 2.12 W/(m K), as a mean over directions. That and the figures below may be far off, and count as no values. The force constants were fitted to the forces in 118 randomly displaced supercells, with Born charges found by perturbation theory with PBEsol+U, on the crystal as relaxed in that, with a U of 4 eV on uranium.", "By direction, the solution came to 3.23 W/(m K) along a, 0.92 along b and 2.21 along c.", "The heat capacity is 1.44 MJ/(m³ K). In displacements as large as classical thermal motion's, the cubic forces are 24% of the harmonic ones. The strongest bonds set that figure, which says little of a loosely held atom. Over all the modes, most of which carry little heat, the phonons' widths are on average 2.5% of their frequencies. Four-phonon collisions make 8% of the scattering of those that carry the heat.", "Half of the heat is carried by phonons below 43 cm⁻¹, and nine tenths below 107, in a spectrum that reaches 286. Half is carried by free paths of over 16 nm, in modes that hold 2.8% of the heat capacity. Half is carried by phonons that are faster than 1.6 km/s, and half by those that live longer than 12 ps. These medians follow whichever modes still carry the heat, so more scattering can raise them. Those figures are of the mean over directions. In the worst one, half of the heat is carried by modes that hold 0.55% of the heat capacity, and the carriers' velocities have a median component that way of 1.0 km/s, and their lifetimes a median of 16 ps. In the best, those are 2.4%, 1.3 km/s and 11 ps.", "By frequency, in steps of 20 cm⁻¹ from zero, the shares of the heat are 15, 31, 22, 12, 9, 5, 0, 1 and 2%, with 4% above 180. By branch, counted from the lowest at each wavevector, the first 6 carry 14, 18, 22, 5, 4 and 3%, and the other 30 together 33%.", "These are the 8 modes with the largest shares of the heat on this mesh of 750 wavevectors, each with its number of equivalent wavevectors, its frequency, speed and lifetime, and their joint share: branch 3 at q = (1/15, 0, 0), ×2, 20 cm⁻¹, 3.5 km/s, 81 ps, 3.3%; branch 2 at q = (0, 0, 1/5), ×2, 13 cm⁻¹, 2.0 km/s, 120 ps, 1.9%; branch 3 at q = (1/15, 1/5, 1/5), ×8, 32 cm⁻¹, 3.4 km/s, 14 ps, 1.6%; branch 3 at q = (1/15, 0, 1/5), ×4, 30 cm⁻¹, 3.5 km/s, 19 ps, 1.4%; branch 2 at q = (1/15, 0, 1/5), ×4, 22 cm⁻¹, 2.5 km/s, 37 ps, 1.4%; branch 3 at q = (1/15, 1/5, 0), ×4, 23 cm⁻¹, 3.3 km/s, 22 ps, 1.3%; branch 2 at q = (1/15, 0, 0), ×2, 12 cm⁻¹, 2.1 km/s, 88 ps, 1.2%; branch 3 at q = (0, 1/5, 0), ×2, 12 cm⁻¹, 2.7 km/s, 71 ps, 1.2%. The modes nearest Γ also stand for the longer waves that the mesh misses, so their shares, and those of the lowest frequencies, depend on the mesh.", "It would be 10% higher without four-phonon scattering, the same with one isotope of each element, and 4% lower by relaxation times, which treat every collision as resisting the flow. Tunnelling between modes gives 5% of it, or 0.10 W/(m K), which is left out of the shares of the heat above. Our own correction for the longest sound waves, which phono3py's mesh samples poorly, gives 8% of the conductivity. In grains of 100 nm, whose walls scatter every phonon, it is 1.67 W/(m K), or 79% as much. That includes 0.10 W/(m K) of tunnelling, which was calculated again with the walls' scattering added to the modes' widths. Of the heat in those grains, tunnelling aside, half is carried below 50 cm⁻¹ and nine tenths below 116, and the lowest three branches carry 45%. With tunnelling, the conductivity within such a grain is 2.54 W/(m K) along a, 0.70 along b and 1.78 along c. Tunnelling isn't calculated again for the mean values without four-phonon scattering and with one isotope of each element, but is held at 0.10 W/(m K).", "By the fitted force constants, the lowest optical mode at Γ is 45 cm⁻¹, moving the atoms mostly along a, with 91% of its kinetic energy on Cs; and the lowest mode of the waves that double the cell, at q = (0, 0, 1/2), is 26 cm⁻¹, moving the atoms mostly along b, with 37% of its kinetic energy on U, 23% on Ag, 23% on Cs and 17% on S (11% on S2). Under 40 cm⁻¹ the fit can be off by tens of cm⁻¹, and can hide a weak instability. A mode can be low because its atoms are heavy, so these shares needn't show which atom is held most loosely.", "Its stability wasn't tested further by a spectrum from frozen waves.", "The remaining notes are on the crystal's structure and ground state.", "The magnetic order is undecided, since the lowest states are too close to rank with confidence."]}, "run_times": {"this_property": ["Drawing of randomly displaced supercells: 1 s on 4 vCPUs (AMD EPYC).", "r²SCAN+rVV10 single point, 122 runs (spin-polarised): from 92 s (36 atoms, 3×3×3 k-mesh) to 33 min (60 atoms, 40 k-points) on 16 vCPUs (AMD EPYC), summing to 25 h.", "PBEsol+U single point, 6 runs (12 atoms, spin-polarised): from 16 s (20 k-points, light settings) to 53 s (48 k-points) on 4 vCPUs (AMD EPYC), summing to 3.6 min.", "PBEsol+U search for the lowest filling of the orbitals, 3 runs (12 atoms, 10 k-points, spin-polarised, light settings): 16 s to 4.5 min each on 4 vCPUs (AMD EPYC), summing to 7.8 min.", "PBEsol+U relaxation, 4 runs (12 atoms, spin-polarised): from 66 s (45 k-points, 5 steps) to 1.7 min (48 k-points, 7 steps) on 16 vCPUs (AMD EPYC), summing to 5.4 min.", "PBEsol+U single point with band energies, 3 runs (12 atoms, 120 k-points, spin-polarised): from 25 s (bands at 25 k-points) to 35 s (bands at 15 k-points) on 16 vCPUs (AMD EPYC), summing to 91 s.", "PBEsol+U DFPT permittivity and Born charges with their ground state (12 atoms, 60 k-points, 320-point k-mesh for the field's response in a reduced basis, spin-polarised): 4.3 min on 32 vCPUs (AMD EPYC).", "phono3py and FourPhonon, phonon Boltzmann transport with three-phonon scattering and randomly sampled four-phonon processes, after a fit of force constants to given forces (12 atoms, 750 three-phonon q-points): 4.0 min on 16 vCPUs (AMD EPYC).", "Together these used 408 vCPU-hours."]}}